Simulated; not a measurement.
{"formula": "BeSnP2", "space_group": "I-42d", "property": "shifts of the vibrations at Γ with pressure", "method": {"name": "harmonic modes at Γ, from force constants by perturbation theory in r²SCAN, in cells with 2% less and more volume, with the shape and atoms relaxed", "program": "The DFT code, with our own scripts for the modes and their slopes", "known_error": "In our tests on 14 insulators without moments, half of 62 measured slopes, all under 10 cm⁻¹ per GPa, were met within 0.4, and nine in ten within 1.1."}, "notes": ["A Grüneisen parameter is −d ln ν/d ln V, and a slope is that times the frequency over the bulk modulus, both at zero pressure and 0 K.", "In our tests, two codes' Grüneisen parameters differed by up to 0.15 for lines above 170 cm⁻¹, and mostly by up to 0.4 for those from 90 to 150, and none under 90 was compared. For a line near 90 cm⁻¹ that pressure softens fast, they were −5.9 and −4.4.", "Polar modes are taken at their transverse frequencies.", "The values leave out spin–orbit coupling.", "The remaining notes are on the crystal's structure and ground state.", "The gap in r²SCAN is typically 20 to 30% too narrow, by our tests."], "values": {"highest_mode_slope_cm-1_per_GPa": 13.2, "highest_mode_gruneisen_parameter": 1.84, "least_gruneisen_parameter_of_modes_from_50_cm-1": -0.4, "modes": [{"frequency_cm-1": 106, "symmetry": "E", "allowed_in": "Raman and infrared", "gruneisen_parameter": -0.4, "slope_cm-1_per_GPa": -0.6, "kinetic_energy_and_motion": "Sn 82%, P 17%"}, {"frequency_cm-1": 137, "symmetry": "B1", "allowed_in": "Raman", "gruneisen_parameter": 0.2, "slope_cm-1_per_GPa": 0.4, "kinetic_energy_and_motion": "Sn 87%"}, {"frequency_cm-1": 171, "symmetry": "B2", "allowed_in": "Raman and infrared", "gruneisen_parameter": 0.04, "slope_cm-1_per_GPa": 0.1, "kinetic_energy_and_motion": "P 55%, Sn 27%, Be 18%"}, {"frequency_cm-1": 209, "symmetry": "E", "allowed_in": "Raman and infrared", "gruneisen_parameter": 0.07, "slope_cm-1_per_GPa": 0.2, "kinetic_energy_and_motion": "P 67%, Sn 17%, Be 16%"}, {"frequency_cm-1": 307, "symmetry": "A2", "allowed_in": "neither Raman nor infrared", "gruneisen_parameter": 1.17, "slope_cm-1_per_GPa": 4.6, "kinetic_energy_and_motion": "P 100%"}, {"frequency_cm-1": 312, "symmetry": "A1", "allowed_in": "Raman", "gruneisen_parameter": 1.08, "slope_cm-1_per_GPa": 4.2, "kinetic_energy_and_motion": "P 100%"}, {"frequency_cm-1": 312, "symmetry": "E", "allowed_in": "Raman and infrared", "gruneisen_parameter": 0.89, "slope_cm-1_per_GPa": 3.5, "kinetic_energy_and_motion": "P 68%, Sn 23%"}, {"frequency_cm-1": 338, "symmetry": "E", "allowed_in": "Raman and infrared", "gruneisen_parameter": 1.02, "slope_cm-1_per_GPa": 4.4, "kinetic_energy_and_motion": "P 85%, Sn 15%"}, {"frequency_cm-1": 343, "symmetry": "B1", "allowed_in": "Raman", "gruneisen_parameter": 0.89, "slope_cm-1_per_GPa": 3.9, "kinetic_energy_and_motion": "P 82%"}, {"frequency_cm-1": 350, "symmetry": "A2", "allowed_in": "neither Raman nor infrared", "gruneisen_parameter": 1.02, "slope_cm-1_per_GPa": 4.5, "kinetic_energy_and_motion": "P 100%"}, {"frequency_cm-1": 357, "symmetry": "B2", "allowed_in": "Raman and infrared", "gruneisen_parameter": 0.88, "slope_cm-1_per_GPa": 4.0, "kinetic_energy_and_motion": "P 89%"}, {"frequency_cm-1": 485, "symmetry": "E", "allowed_in": "Raman and infrared", "gruneisen_parameter": 1.87, "slope_cm-1_per_GPa": 11.5, "kinetic_energy_and_motion": "Be 89%; stretches Be–P"}, {"frequency_cm-1": 538, "symmetry": "E", "allowed_in": "Raman and infrared", "gruneisen_parameter": 1.63, "slope_cm-1_per_GPa": 11.1, "kinetic_energy_and_motion": "Be 81%, P 19%; stretches Be–P"}, {"frequency_cm-1": 555, "symmetry": "B1", "allowed_in": "Raman", "gruneisen_parameter": 1.73, "slope_cm-1_per_GPa": 12.1, "kinetic_energy_and_motion": "Be 93%; stretches Be–P"}, {"frequency_cm-1": 569, "symmetry": "B2", "allowed_in": "Raman and infrared", "gruneisen_parameter": 1.84, "slope_cm-1_per_GPa": 13.2, "kinetic_energy_and_motion": "Be 77%, P 23%; stretches Be–P"}], "bulk_modulus_GPa": 79, "percent_change_of_axes_for_1_percent_of_volume": {"a": 0.33, "c": 0.33}}, "structure": {"cell": {"a": 5.408, "c": 10.874}, "sites": [["Be", "4a", 0, 0, 0], ["Sn", "4b", 0, 0, 0.5], ["P", "8d", 0.1986, 0.25, 0.125]], "relaxed_in": "r²SCAN", "starting_structure": "a calculated one from the Materials Project"}, "ground_state": {"method": "r²SCAN", "program": "dft", "energy_above_hull_meV_per_atom": 5, "magnetic_order": "none"}, "notes_on_the_results": {"notes": ["A separate calculation of its harmonic spectrum, by frozen waves, found no imaginary mode at its own wavevectors."]}, "run_times": {"this_property": ["r²SCAN relaxation in a fixed cell, 5 runs (8 atoms, 245 k-points): from 9 s (1 step) to 17 s (3 steps) on 4 vCPUs (AMD EPYC), summing to 61 s.", "r²SCAN DFPT Γ-point phonons with their ground state, 3 runs (8 atoms, 147 k-points): 14 to 15 s each on 16 vCPUs (AMD EPYC), summing to 43 s.", "Together these used 16 vCPU-minutes."]}}